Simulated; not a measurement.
{"formula": "Ag4Au3Ga2", "space_group": "C2/m", "property": "electric field gradients and quadrupole couplings", "method": {"name": "r²SCAN", "program": "dft", "known_error": "These runs use's own PAW data, which differ from the ground state's."}, "notes": ["The gradients are for atoms at rest. Vzz is the tensor's principal value of largest size. A coupling is the size of eQVzz/h, for the isotope's tabulated quadrupole moment Q (Stone, IAEA, INDC(NDS)-0833, 2021). A site's number counts its element's sites in the structure's order.", "Spin–orbit coupling is left out, which can move the gradients at and beside Au. In our tests it moved some heavy elements' by next to nothing, and Bi's in Bi₂Se₃ by over half."], "caution": "Some of these results are doubtful; see the notes after them.", "values": {"sites": {"Ag1": {"Vzz_1e21_V_per_m2": 2.2, "asymmetry": 0.66}, "Ag2": {"Vzz_1e21_V_per_m2": -2.56, "asymmetry": 0.48}, "Au1": {"Vzz_1e21_V_per_m2": -14.9, "asymmetry": 0.69, "Vzz_axis": "at 87° to its shortest bond (to Ga)", "isotope": "197Au", "quadrupole_coupling_size_MHz": 197, "highest_NQR_line_MHz": 106}, "Au2": {"Vzz_1e21_V_per_m2": 7.89, "asymmetry": 0.53, "Vzz_axis": "at 53° to its shortest bond (to Ga)", "isotope": "197Au", "quadrupole_coupling_size_MHz": 104, "highest_NQR_line_MHz": 54.5}, "Ga": {"Vzz_1e21_V_per_m2": 1.46, "asymmetry": 0.31, "isotope": "69Ga", "quadrupole_coupling_size_MHz": 6.03, "highest_NQR_line_MHz": 3.06}}}, "structure": {"cell": {"a": 9.48, "b": 4.198, "c": 8.554, "beta": 115.85}, "sites": [["Ag", "4i", 0.0153, 0, 0.6711], ["Ag", "4i", 0.3402, 0, 0.0982], ["Au", "2a", 0, 0, 0], ["Au", "4i", 0.3256, 0, 0.4369], ["Ga", "4i", 0.3345, 0, 0.7665]], "relaxed_in": "r²SCAN", "starting_structure": "a calculated one from the Alexandria database"}, "ground_state": {"method": "r²SCAN", "program": "dft", "energy_above_hull_meV_per_atom": 56, "magnetic_order": "none"}, "notes_on_the_results": {"notes": ["By Löwdin's projections in the DFT code, Au1's d orbitals hold 9.70 electrons, and dxy + dx²−y² − (dxz + dyz)/2 − dz² is −0.05, with z along the axis of Vzz; Au2's d orbitals hold 9.71 electrons, and dxy + dx²−y² − (dxz + dyz)/2 − dz² is +0.02, with z along the axis of Vzz. These counts move charge from anions to cations, so they compare only between sites with like neighbours, and to about 0.03 electron. A positive imbalance makes Vzz more positive, but uneven p orbitals, which aren't counted, often outweigh it.", "The gradient at Au1 and Au2 is less sure than the known error says. Those of linear gold(I) were 11 to 38% too small, and those of square-planar gold(III) up to 1.9 mm/s off, most of all where the measured one is near zero.", "At Ag1, Ag2 and Ga, a coarser mesh of k-points may change the gradient by up to a quarter, or by 0.04 × 10²¹ V/m² where it is small."]}, "run_times": {"this_property": ["r²SCAN single point with electric field gradients (9 atoms, 2,880 k-points): 42 s on 16 vCPUs (Intel Xeon).", "r²SCAN single point with electric field gradients on a coarser k-mesh as a check (9 atoms, 1,200 k-points): 1.8 min on 4 vCPUs (Intel Xeon).", "r²SCAN single point (9 atoms, 576 k-points): 23 s on 16 vCPUs (AMD EPYC).", "Together these used 25 vCPU-minutes."]}}